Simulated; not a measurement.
{"step": "PH2* → PH* + H*", "face": "CoSi₂(110)", "about": "Part of a network of reactions for the thermal atomic layer deposition of CoSi2 on itself. The slab was cut from the crystal at rev-vdW-DF2's lattice (a = 5.349 Å), and is 7.6 Å thick, with its lowest 60% of atoms held and Co and Si outermost. In rev-vdW-DF2 its surface energy is 16% above that of the lowest face that was tried, (111), at chemical potentials midway between those of the film's equilibria with its two neighbouring solids. In rev-vdW-DF2's tests of this slab with Cl, CO and an adatom, a finer k-mesh than the energies' moved an energy of adsorption by up to 0.03 eV (1.8%), a wider cell (where the site was the same) by 0.02 eV (1.3%), and more held layers by 0.03 eV (1.8%), where the percentages are of those energies' mean size.", "method": "Plane-wave PAW DFT in our DFT code. rev-vdW-DF2 made the structures and vibrations, from starts that learned potentials proposed, and r²SCAN+rVV10, optB88-vdW and RPBE are single points on those structures. optB88-vdW is close kin to rev-vdW-DF2, so their agreement shows little, and RPBE has no dispersion, so it binds large fragments too weakly. A star marks what is adsorbed. Each fragment is alone in its cell on a clean face, where a film that grows is crowded and rough. Energies are electronic, with no zero-point energy unless they say so. The slab is Co30Si60, with its lowest 54 atoms held, in a cell of 1.21 nm² by 22.5 Å, with a dipole correction. Its k-mesh is 2×2 shifted for structures and 3×3 shifted for energies, which are extrapolated from a Gaussian smearing of 0.2 eV. Each energy had a search for lower electronic states. rev-vdW-DF2's also tested for a magnet, and the other methods have spin only where it found one. Wavenumbers are with the slab held still, so by the reduced mass the stretch of a bond to one of its atoms is too low, by up to about half where that atom is much the lighter. Reactants and products are each at their lowest found, and apart, from runs that aren't among those timed here. Atoms count as bonded within 1.22 times the sum of their covalent radii plus 0.1 Å, and hollows of different stacking aren't told apart.", "search": "The learned potential PET-MAD began 18 scans and 40 guesses with the bonds half made, and refined the lowest, which it also tried at 24 other places. Another learned potential climbed from 32 copies of the lowest tops. DFT tried 3 of the lowest paths, and a lower one may exist. Moves between sites and conformers are taken to be faster than the step. One calculator jumped between all these structures, which is the likely cause of any warning on its trajectory's energy.", "known_errors": ["Against 15 barriers of small molecules on Ru, Rh, Ir and NiAl, derived from measurements (three are those of functionals that match molecular beams, one of them RPBE), the mean absolute error was 0.41 eV (46% of the mean size) in rev-vdW-DF2, 0.50 (55%) in r²SCAN+rVV10, 0.35 (39%) in optB88-vdW and 0.16 (18%) in RPBE. On average rev-vdW-DF2 put the 7 from the gas 0.56 eV (77%) too low, the 5 splittings on the surface 0.29 eV (31%) too low and the 3 recombinations 0.28 eV (22%) too high. In rev-vdW-DF2, 29 differences between them of over 0.2 eV (0.87 on average) were 58% off, and 86% had the right sign. So rev-vdW-DF2 missed our pass mark (0.2 eV and 25%, with differences under 50% off and 85% right in sign). RPBE met it. Trends between faces are barely tested. No measured case had a halogen, a precursor or a large ligand, or was on Mo or a silicide.", "A random 162 steps were searched again on PET-MAD alone, about three times as hard and from another seed. In rev-vdW-DF2 its top was over 0.1 eV lower (about 14% of a typical barrier) in 24, and that much higher in 11. Only 10 of the lower ones were converged saddles that lead to the products, and those were at most 0.5 eV lower.", "As a test of the program alone, VASP made r²SCAN+rVV10 single points on the same structures for 1099 steps of smaller fragments without spin. Its barriers differed from our DFT code's by a mean 0.004 eV (0.6% of their mean size), and by at most 0.03."], "outcome": "The top is a saddle that was converged on DFT's forces, with a negative curvature along its mode. DFT relaxations from its two sides gave the structures before and after it. Those could stop at 0.05 eV/Å, so either may be a shelf and no true minimum.", "top_above_the_reactants_eV": {"rev-vdW-DF2": 0.37, "r²SCAN+rVV10": 0.43, "optB88-vdW": 0.39, "RPBE": 0.42, "range": "0.06 eV, 15% of their mean size (0.06 eV without RPBE)"}, "reaction_energy_eV": {"rev-vdW-DF2": -0.01, "r²SCAN+rVV10": -0.11, "optB88-vdW": 0.05, "RPBE": 0.08, "range": "0.19 eV, of values near zero (0.16 eV without RPBE)", "signs": "differ"}, "rates": {"about": "By transition-state theory, at kT/h over the highest in free energy of the top and the two sides, with no tunnelling, diffusion or count of equivalent paths. Where two fragments meet, a constant is per site, and is to be multiplied by both coverages. The adsorbate's atoms vibrate harmonically on a rigid slab, with imaginary modes and those under 50 cm⁻¹ raised to that, which understates the entropy of what is loosely bound.", "°C": [200, 300, 400], "forward": {"rev-vdW-DF2_zero_point_change_to_the_top_eV": -0.1, "rev-vdW-DF2_prefactor_over_the_top_at_300_°C_per_s": "1.5e+13", "log10_rate_constant_per_s": {"rev-vdW-DF2": [10.2, 10.8, 11.2], "r²SCAN+rVV10": [9.5, 10.2, 10.7], "optB88-vdW": [9.9, 10.5, 11.0], "RPBE": [9.7, 10.3, 10.8], "range": [0.7, 0.6, 0.5], "range_without_RPBE": [0.7, 0.6, 0.5]}}, "backward": {"rev-vdW-DF2_zero_point_change_to_the_top_eV": -0.03, "rev-vdW-DF2_prefactor_over_the_top_at_300_°C_per_s": "1.2e+13", "log10_rate_constant_per_s": {"rev-vdW-DF2": [9.3, 10.0, 10.5], "r²SCAN+rVV10": [7.6, 8.6, 9.3], "optB88-vdW": [9.7, 10.3, 10.8], "RPBE": [9.7, 10.4, 10.8], "range": [2.1, 1.8, 1.5], "range_without_RPBE": [2.1, 1.7, 1.5]}}}, "in_rev-vdW-DF2": {"apart": {"PH2*": "P to 1 Co and 1 Si", "H*": "H to 1 Co and 1 Si", "PH*": "P to 1 Co and 2 Si"}, "along_the_path": {"before": {"eV_against_the_top_on_the_structures_mesh": -0.03, "parting_P1–H3_Å": 1.64, "bonded": "P to 1 Co and 1 Si; H to 1 Co"}, "top": {"eV_against_the_top_on_the_structures_mesh": 0.0, "parting_P1–H3_Å": 1.98, "bonded": "P to 1 Co and 1 Si; H to 1 Co"}, "after": {"eV_against_the_top_on_the_structures_mesh": -0.39, "parting_P1–H3_Å": 3.03, "bonded": "P to 1 Co and 2 Si; H to 1 Co and 1 Si"}}, "at_the_top": {"bonds_to_the_slab_Å": {"P1–Si(s)": [2.26], "P1–Co(s)": [2.34], "H3–Co(s)": [1.52]}, "own_bonds_Å": {"P1–H2": 1.44}, "bader_charge_e": -0.54, "bader_charges_e": {"P1": 0.02, "H2": -0.42, "H3": -0.14}, "work_function_eV": {"clean": 5.09, "with_it": 5.04}, "d_band_centre_of_the_bonded_atoms_when_clean_eV": -1.17, "largest_move_of_a_slab_atom_Å": 0.19, "wavenumbers_cm-1": "376i 91 188 304 320 595 755 1814 2210", "structure_Å": "P1 0.00 0.00 1.82; H2 0.46 1.10 2.63; H3 1.97 -0.06 1.63; Co(s) 1.63 -0.17 0.15; Si(s) -0.30 1.32 0.00"}}, "run_times": ["a search for a fragment's poses with the learned potential PET-MAD (93 atoms): 305 s on 16 vCPUs (Intel Xeon).", "a search for a step's saddles with the learned potential PET-MAD (93 atoms): 1,260 s on 16 vCPUs (Intel Xeon).", "rev-vdW-DF2 search for a saddle and its ends in our DFT code, with the learned potential PET-MAD choosing the steps (93 atoms): 3,064 s on 16 vCPUs (Intel Xeon).", "rev-vdW-DF2 relaxation of a slab in our DFT code (90 atoms): 25 s on 16 vCPUs (AMD EPYC).", "rev-vdW-DF2 single point on a slab in our DFT code, with a search for lower electronic states, 3 runs (90 to 93 atoms): 28 to 494 s each on 16 vCPUs (AMD EPYC, Intel Xeon).", "r²SCAN+rVV10 single point on a slab in our DFT code, with a search for lower electronic states, 2 runs (90 to 93 atoms): 149 to 234 s each on 16 vCPUs (Intel Xeon).", "optB88-vdW single point on a slab in our DFT code, with a search for lower electronic states, 2 runs (90 to 93 atoms): 46 to 110 s each on 16 vCPUs (Intel Xeon).", "RPBE single point on a slab in our DFT code, with a search for lower electronic states, 2 runs (90 to 93 atoms): 50 to 94 s each on 16 vCPUs (Intel Xeon).", "searches for saddles and their ends with a learned potential, and not DFT (93 atoms): 22 s on one shared H100.", "rev-vdW-DF2 force constants of an adsorbate by finite differences in our DFT code (93 atoms): 284 s on 16 vCPUs (AMD EPYC)."]}